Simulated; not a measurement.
{"formula": "CaAg2S2", "space_group": "P-3m1", "property": "refractive index and optical absorption", "method": {"name": "r²SCAN by independent particles, moved to HSE06's gap, without excitons, local fields, phonons or spin–orbit coupling", "program": "dft", "known_error": "In our tests on 54 crystals with direct gaps over 1.2 eV, it missed the refractive index measured below the gap by 3% on average, while Abbe numbers were about a quarter too high, and absorption near the edge was often only half the measured."}, "notes": ["The onsets share the error of HSE06's gap. In our tests on 80 compounds of Cu or Ag, HSE06 missed the measured gap by 0.35 eV on average, and was usually too narrow.", "The remaining notes are on the crystal's structure and ground state.", "r²SCAN puts Cu's and Ag's filled d levels too high, so such a compound's gap is typically 0.6 to 1.1 eV too narrow, and can close."], "structure": {"cell": {"a": 4.175, "c": 6.862}, "sites": [["Ag", "2d", "1/3", "2/3", 0.3811], ["Ca", "1a", 0, 0, 0], ["S", "2d", "1/3", "2/3", 0.7755]], "relaxed_in": "r²SCAN", "starting_structure": "a calculated one, made by putting other elements into a structure from the Materials Project or the Crystallography Open Database and relaxing it with the learned potential PET-OMat"}, "values": {"refractive_index_at_long_wavelengths": 2.48, "electronic_permittivity": 6.17, "refractive_index_at_589_nm": 2.77, "refractive_index_at_589_nm_by_polarisation": {"across c": 2.67, "along c": 2.97}, "birefringence_at_long_wavelengths": 0.084, "birefringence_at_589_nm": 0.307, "abbe_number": null, "onset_of_direct_absorption_at_1_per_μm_eV": 1.92, "onset_above_band_gap_eV": 0.07, "onset_of_direct_absorption_at_10_per_μm_eV": 3.49, "direct_absorption_at_589_nm_per_μm": 3.9, "efficiency_of_an_ideal_solar_cell_0.5_μm_thick_by_direct_absorption_percent": 23.4}, "ground_state": {"method": "r²SCAN", "program": "dft", "energy_above_hull_meV_per_atom": 21, "magnetic_order": "none"}, "notes_on_the_results": {"notes": ["Every transition is moved up by 0.58 eV, which makes the least direct gap 1.87 eV, as in HSE06. That is also its band gap, to within 0.02 eV.", "The transition across r²SCAN's least direct gap, at Γ, is allowed: its Kane energy 2|p|²/m is 2.44 eV, as a mean over polarisations (3.7 across c and 0.00 along c). That is summed over the 2 transitions within about 0.03 eV of the lowest.", "Some polarisation reaches 1 per μm at 1.89 eV, and at 2.01 eV all of them do, a spread of 0.12 eV. By axis, it is first reached at 1.89 eV across c and 2.01 eV along c.", "Up to 9 eV, the mean ε₂, smoothed, has peaks of 8.5 at 4.9 eV, 9.1 at 6.4 eV and 6.8 at 8.4 eV.", "Light of 589 nm lies above the direct gap, so the index there is the real part of a complex one, which we haven't tested and which can change fast with the wavelength. The mean index doesn't rise from 656 nm to 486, where it is 2.74 and 2.69, so it has no Abbe number.", "Sunlight (AM1.5G) offers 18.2 mA/cm² above the band gap of 1.85 eV, of which a film 500 nm thick on a mirror, with no reflection at its front, absorbs 16.4. With only the radiative loss of a perfect absorber with that gap, a film's efficiency would be 23.4%."]}, "run_times": {"this_property": ["HSE06 single point with band energies (5 atoms, 196 k-points, bands at 2 k-points): 11 s on 16 vCPUs (AMD EPYC).", "r²SCAN single point with independent-particle optics, 2 runs (5 atoms, 196 k-points): 6 s (1 k-point for the optics, 13 empty bands) and 3.0 min (26 empty bands) on 4 vCPUs (AMD EPYC).", "Together these used 15 vCPU-minutes."]}}